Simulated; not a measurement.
{"formula": "HgPoI", "space_group": "C2/m", "property": "effective masses", "method": {"name": "r²SCAN+rVV10 without spin–orbit coupling or phonons, as the bare bands' conductivity masses, averaged over each edge's carriers at 300 K", "program": "The DFT code and BoltzTraP2 26.3.1", "known_error": "Without spin–orbit coupling, masses in compounds of Tl, Pb, Bi, Po or At can be far off, and in our tests on two lead chalcogenides were about four times the measured ones or more."}, "notes": ["The layers lie in the bc plane.", "A carrier's mass is the harmonic mean over directions.", "The distance to the next band is the least at one k-point, among the states within 0.1 eV of the edge.", "Spin–orbit coupling on its heavy atoms can change the masses markedly.", "Coordinates of k are in the reciprocal axes of the conventional cell.", "The remaining notes are on the crystal's structure and ground state.", "Nearly all the compounds of Po from which the hull is built are copies of like elements' compounds, so a missing competing phase is likelier than usual.", "The ground state's two gaps alone don't show whether spin–orbit coupling has inverted the bands.", "Without spin–orbit coupling, the gap in r²SCAN+rVV10 of a compound of Pb, Bi or Po can be far wider than the real one, as it is in PbTe and Bi₂Te₃."], "caution": "Some of these results are doubtful; see the notes after them.", "values": {"electron_mass_mₑ": 0.14, "electron_masses_by_direction_mₑ": {"along b": 0.085, "at 29° from the normal to the ab plane": 0.14, "along [10−1]": 0.34}, "electron_mass_within_layers_mₑ": 0.11, "electron_density_of_states_mass_mₑ": 0.24, "effective_density_of_conduction_states_at_300_K_per_cm3": 2.9e+18, "conduction_bottom_at": "near k = (0.58, 0, 0.12)", "distance_to_the_next_conduction_band_eV": 0.88, "hole_mass_mₑ": 0.35, "hole_masses_by_direction_mₑ": {"along b": 0.14, "along [101]": 0.9, "at 25° from c": 4.7}, "hole_mass_within_layers_mₑ": 0.26, "hole_density_of_states_mass_mₑ": 0.92, "effective_density_of_valence_states_at_300_K_per_cm3": 2.2e+19, "valence_top_at": "zone-boundary point k = (1, 0, −0.5)", "distance_to_the_next_valence_band_eV": 0.73}, "structure": {"cell": {"a": 12.841, "b": 4.671, "c": 7.725, "beta": 96.09}, "sites": [["Hg", "4i", 0.0781, 0, 0.2828], ["Po", "4i", 0.3894, 0, 0.9199], ["I", "4i", 0.148, 0, 0.6479]], "relaxed_in": "r²SCAN+rVV10", "starting_structure": "a guess, made by putting other elements into another crystal's structure, with its cell estimated from like compounds, by learned potentials and a fit to DFT's volumes"}, "ground_state": {"method": "r²SCAN+rVV10", "program": "dft", "energy_above_hull_meV_per_atom": 33, "magnetic_order": "none"}, "notes_on_the_results": {"notes": ["Spin–orbit coupling may invert these bands, which would make these masses false."]}, "run_times": {"this_property": ["r²SCAN+rVV10 single point with band energies, 3 runs (6 atoms, 108 k-points): from 26 s (bands at 1 k-point) to 47 s (bands at 72 k-points) on 4 vCPUs (Intel Xeon), summing to 1.8 min.", "r²SCAN+rVV10 single point with band energies, 4 runs (6 atoms, 108 k-points): from 14 s (bands at 279 k-points) to 41 s (bands at 320 k-points) on 16 vCPUs, summing to 2.1 min.", "BoltzTraP2, band interpolation and Boltzmann transport (6 atoms, 2 bands, 564 irreducible k-points): 28 s on 4 vCPUs (Intel Xeon).", "Together these used 42 vCPU-minutes."]}}